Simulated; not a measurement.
{"formula": "CoGeTeO6", "space_group": "P-31c", "property": "Bader charges", "method": {"name": "r²SCAN+U (U = 2.3 eV on Co), with Bader's analysis of the density", "program": "our DFT code", "known_error": "In our tests on over 100 crystals, our DFT code's and VASP's mean charges of an element differed by 0.01 e in the median, and by about 0.3 e at most, in perchlorates, where our DFT code's match a calculation with all the electrons."}, "notes": ["A Bader charge is not an oxidation state: in a salt it's usually smaller, and in an alloy it also counts how the atoms share the space.", "Our own script averages the atoms' charges, and gives any maximum of the density on a bond between two like atoms of a non-metal or metalloid to those atoms.", "The values leave out spin–orbit coupling.", "The remaining notes are on the crystal's structure and ground state.", "In our tests on oxides, the gap in r²SCAN with a U missed measured ones by 0.5 eV on average, and was about as often too wide as too narrow.", "r²SCAN+U can choose the wrong magnetic order, or give one to a crystal that really has none."], "values": {"mean_charges_e": {"Co": 1.51, "Ge": 2.54, "Te": 3.43, "O": -1.25}, "mean_basin_volumes_Å3": {"Co": 9.7, "Ge": 6.0, "Te": 8.4, "O": 12.1}}, "structure": {"cell": {"a": 4.988, "c": 9.003}, "sites": [["Co", "2b", 0, 0, 0], ["Ge", "2c", "1/3", "2/3", 0.25], ["Te", "2d", "2/3", "1/3", 0.25], ["O", "12i", 0.0049, 0.3599, 0.1346]], "relaxed_in": "r²SCAN+U (U = 2.3 eV on Co)", "starting_structure": "a calculated one from the Alexandria database"}, "ground_state": {"method": "r²SCAN+U", "program": "our DFT code", "energy_above_hull_meV_per_atom": 16, "magnetic_order": "antiferromagnetic"}, "run_times": {"this_property": ["Our DFT code, r²SCAN+U single point with Bader charges (18 atoms, 256 k-points, spin-polarised): 19 s on 16 vCPUs (AMD EPYC)."]}}